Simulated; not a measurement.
{"formula": "La2Mn3FeSi4", "space_group": "P-4m2", "property": "magnetic ground state among collinear orders", "method": {"name": "r²SCAN", "program": "dft", "known_error": "On metals of V to Ni other than oxides and halides in our tests, it told rightly whether a magnet has a net moment or is an antiferromagnet in 82 of 96, made strong magnets' net moments 14% too large on average, and gave moments to 13 of 22 that have no magnetic order. Its competing phases and elements may have used one too. Put on one zero, their energies agreed within 0.13 meV per atom in nine of ten, but about one magnetic run in fifty ended in another state."}, "notes": ["The moments are spins alone, and a site's is that within a sphere whose radius is about 0.4 of its atom's shortest bond.", "A label such as Mn1 counts that element's sites, in the structure's order.", "Moments that are too large can reverse the polarisation's sign, as they do in iron.", "r²SCAN puts the magnetic metals Cr, Fe and Co too low in energy beside many of their compounds, so one that has been made can seem unstable, most of all where that element is among its competing phases.", "In our tests r²SCAN made most magnetic metals' net moments too large, a few by over half. A weak moment can be several times too large, and even a large one may not be real."], "caution": "Some of these results are doubtful; see the notes after them.", "structure": {"cell": {"a": 4.162, "c": 10.356}, "sites": [["La", "2g", 0, 0.5, 0.2578], ["Mn", "1a", 0, 0, 0], ["Mn", "1b", 0.5, 0.5, 0], ["Mn", "1c", 0.5, 0.5, 0.5], ["Fe", "1d", 0, 0, 0.5], ["Si", "2g", 0, 0.5, 0.6191], ["Si", "2g", 0, 0.5, 0.8638]], "relaxed_in": "r²SCAN", "starting_structure": "a calculated one from the Materials Project"}, "values": {"magnetic_order": "ferrimagnetic", "kind_of_order_is_decided_in_this_method": true, "net_moment_μB_per_formula_unit": 2.7, "magnetisation_T": 0.18, "site_moments_μB": {"La": 0.05, "Mn1": 3.61, "Mn2": -3.56, "Mn3": 3.39, "Fe": -1.18, "Si1": -0.03}, "spin_polarisation_at_fermi_level_percent": -4, "list_of_orders": [{"order": "the ground state's order (spins opposed in all of the Mn1–Mn2 pairs at 2.94 Å, all of the Fe–Mn3 pairs at 2.94 Å and all of the Fe–Mn1 pairs at 5.18 Å)", "energy_meV_per_magnetic_atom": -126}, {"order": "spins opposed in all of the Mn1–Mn2 pairs at 2.94 Å, all of the Fe–Mn3 pairs at 2.94 Å and half of the Fe–Mn1 pairs at 5.18 Å (2.0 μB on Fe)", "energy_meV_per_magnetic_atom": -108}, {"order": "spins opposed in all of the Mn1–Mn2 pairs at 2.94 Å, none of the Fe–Mn3 pairs at 2.94 Å and none of the Fe–Mn1 pairs at 5.18 Å (2.4 μB on Fe)", "energy_meV_per_magnetic_atom": -99}, {"order": "Fe opposed to Mn (spins opposed in none of the Mn1–Mn2 pairs at 2.94 Å, all of the Fe–Mn3 pairs at 2.94 Å and all of the Fe–Mn1 pairs at 5.18 Å) (2.4 μB on Fe)", "energy_meV_per_magnetic_atom": -9.1}, {"order": "parallel spins (2.5 μB on Fe)", "energy_meV_per_magnetic_atom": 0}]}, "ground_state": {"method": "r²SCAN", "program": "dft", "energy_above_hull_meV_per_atom": 12}, "notes_on_the_results": {"notes": ["By their coarse meshes of k-points, the list's energies can be several meV off.", "The polarisation is averaged over about 0.1 eV, and is negative since it favours the minority spin.", "Spins are opposed in all of the Fe–Mn3 pairs at 2.94 Å and in all of the Mn1–Mn2 pairs at 2.94 Å.", "This is the lowest state found from 39 collinear starts. The list's distances and energies, per Mn or Fe atom, are from rougher runs with fewer k-points, on one structure close to the final one. With the two compared states relaxed and with the full k-points, this state lies 105 meV per Mn or Fe atom below parallel spins. The list leaves out further states, from −66 up."]}}